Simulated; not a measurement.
{"formula": "MgRu2O6", "space_group": "P321", "property": "lattice thermal conductivity", "of": {"temperature_K": 300}, "method": {"name": "the phonons' Boltzmann equation with three-phonon, four-phonon and isotope scattering but none by electrons or spins, and wave-like tunnelling between branches, on forces from r²SCAN", "program": "The DFT code, phono3py 4.13 and FourPhonon 1.3, with our own scripts for the force constants", "known_error": "In our test of r²SCAN near 300 K on 44 crystals that are bonded in three dimensions, it lay typically 13% above single crystals' measured values and 50% above polycrystals', and one in ten was off by a factor of 2. None of those was a metal or a magnet, or held hydrogen."}, "notes": ["The conductivity is a mean over directions, for the perfect lattice as it is at 0 K, whether or not that survives to this temperature.", "The force constants were fitted to the forces in 52 randomly displaced supercells, without the long-range forces of Born charges, which need a gap.", "The forces are those of the ferrimagnetic state that was calculated, at 0 K. Heat that the spins carry is left out, and so is their scattering of phonons. That scattering would lower the lattice's part, above all where the spins are disordered.", "In r²SCAN the crystal has no gap, or one of under 0.1 eV. Heat that electrons carry, which is most of a good metal's, is left out, and so is their scattering of phonons. In our test, InAs, InSb and black phosphorus, whose calculated gaps are under 0.1 eV, came within 13% of their measured conductivities. Cu, TiC and θ-TaN came within 15% of the lattice's part in published calculations that have that scattering, but W was 4 times as high. Al was about 2 to 3.5 times as high as published even without it. TiN, HfN, TaC and NbC, which were checked for their high values, were 4 to 9 times as high as published lattice parts.", "The strongest bonds set the cubic forces' share, which says little of a loosely held atom.", "The carriers' medians are weighted by the heat that each mode carries, and that of the free path needn't be the product of the other two. These medians follow whichever modes still carry the heat, so more scattering can raise them.", "Branches are counted from the lowest at each wavevector.", "The phonons' mesh has 225 wavevectors, and a listed mode's share of the heat is that of all its equivalent wavevectors together. The modes nearest Γ also stand for the longer waves that the mesh misses, so their shares, and those of the lowest frequencies, depend on the mesh.", "Tunnelling between branches is in the conductivity, and is left out of the shares of the heat and of the medians.", "The crystal is taken as perfectly ordered, and any mixing of its elements on one kind of site, as in a solid solution, would usually lower the conductivity, and greatly if their masses differ widely.", "An element's sites are numbered in the order in which the structure lists them.", "The heat capacity and the diffusivity too are the vibrations' alone.", "The supercells' electrons are smeared by 0.2 eV, which weakens any anomaly that comes from the Fermi surface.", "Wavevectors q are in the reciprocal axes of the conventional cell.", "The remaining notes are on the crystal's structure and ground state.", "Without a U, r²SCAN can turn an insulating oxide or halide with moments into a metal.", "r²SCAN can give a metal moments that are too large, or that the real one lacks, and can choose the wrong order."], "caution": "The crystal's structure or ground state is in some doubt; see the notes after the results.", "structure": {"cell": {"a": 8.559, "c": 4.312}, "sites": [["Mg", "1a", 0, 0, 0], ["Mg", "2d", "1/3", "2/3", 0.4974], ["Ru", "3e", 0.3438, 0, 0], ["Ru", "3f", 0.6775, 0, 0.5], ["O", "6g", 0.1029, 0.5583, 0.2504], ["O", "6g", 0.1107, 0.2307, 0.2436], ["O", "6g", 0.2157, 0.4357, 0.7435]], "relaxed_in": "r²SCAN", "starting_structure": "a calculated one from the Alexandria database"}, "values": {"conductivity_W_per_m_K": 18, "conductivity_by_axis_W_per_m_K": {"a": 17, "b": 17, "c": 20}, "isotopically_pure_conductivity_W_per_m_K": 19, "conductivity_in_100_nm_grains_W_per_m_K": 8.8, "conductivity_by_axis_within_one_100_nm_grain_W_per_m_K": {"a": 7.8, "b": 7.8, "c": 11}, "frequency_below_which_heat_is_carried_in_100_nm_grains_cm-1": {"50%": 111, "90%": 234}, "percent_of_heat_by_the_lowest_three_branches_in_100_nm_grains": 64, "lattice_thermal_diffusivity_mm2_per_s": 6.0, "isochoric_heat_capacity_MJ_per_m3_K": 2.99, "heat_carriers": {"median_free_path_nm": 110, "median_speed_km_per_s": 4.3, "median_lifetime_ps": 24, "percent_of_heat_capacity_that_carries_half_the_heat": 0.58}, "frequency_below_which_heat_is_carried_cm-1": {"50%": 78, "90%": 169}, "percent_of_heat_by_frequency_cm-1": {"0 to 50": 25, "50 to 75": 23, "75 to 100": 16, "100 to 125": 16, "125 to 150": 8, "150 to 175": 3, "175 to 200": 2, "200 to 225": 1, "225 to 250": 1, "over 250": 4}, "percent_of_heat_by_branch": {"1": 38, "2": 19, "3": 24, "4": 3, "5": 3, "6": 3, "7 to 81": 10}, "modes_that_carry_the_most_heat": [{"branch": 3, "at": "q = (1/5, 0, 0)", "equivalent_wavevectors": 6, "frequency_cm-1": 71, "speed_km_per_s": 7.6, "lifetime_ps": 36, "percent_of_heat": 8.7}, {"branch": 1, "at": "q = (1/5, 0, 0)", "equivalent_wavevectors": 6, "frequency_cm-1": 39, "speed_km_per_s": 4.3, "lifetime_ps": 110, "percent_of_heat": 8.4}, {"branch": 1, "at": "q = (0, 1/5, 1/9)", "equivalent_wavevectors": 6, "frequency_cm-1": 46, "speed_km_per_s": 3.6, "lifetime_ps": 110, "percent_of_heat": 5.2}, {"branch": 3, "at": "q = (0, 0, 1/9)", "equivalent_wavevectors": 2, "frequency_cm-1": 60, "speed_km_per_s": 6.8, "lifetime_ps": 75, "percent_of_heat": 5.1}, {"branch": 1, "at": "q = (1/5, 0, 1/9)", "equivalent_wavevectors": 6, "frequency_cm-1": 46, "speed_km_per_s": 3.7, "lifetime_ps": 99, "percent_of_heat": 4.8}, {"branch": 2, "at": "q = (1/5, 0, 0)", "equivalent_wavevectors": 6, "frequency_cm-1": 48, "speed_km_per_s": 5.2, "lifetime_ps": 33, "percent_of_heat": 3.7}, {"branch": 1, "at": "q = (1/5, 1/5, 1/9)", "equivalent_wavevectors": 12, "frequency_cm-1": 73, "speed_km_per_s": 4.6, "lifetime_ps": 24, "percent_of_heat": 2.9}, {"branch": 3, "at": "q = (0, 1/5, 1/9)", "equivalent_wavevectors": 6, "frequency_cm-1": 102, "speed_km_per_s": 7.5, "lifetime_ps": 12, "percent_of_heat": 2.5}], "heat_capacity_weighted_anharmonic_linewidth_percent_of_frequency": 0.95, "cubic_forces_at_classical_thermal_displacements_percent_of_harmonic": 15, "four_phonon_percent_of_heat_carrying_phonons_scattering": 2, "tunnelling_percent_of_conductivity": 4}, "ground_state": {"method": "r²SCAN", "program": "dft", "energy_above_hull_meV_per_atom": 52, "magnetic_order": "ferrimagnetic"}, "notes_on_the_results": {"notes": ["The conductivity would be 2% higher without four-phonon scattering, and unchanged in the relaxation-time approximation.", "Our own correction for the longest sound waves, which phono3py's mesh samples poorly, gives 19% of the conductivity.", "The grains' walls are taken to scatter every phonon. The conductivity in grains includes 0.73 W/(m K) of tunnelling, which was calculated again with the walls' scattering added to the modes' widths. The values by axis within one grain include tunnelling.", "Tunnelling isn't calculated again for the mean values without four-phonon scattering and with one isotope of each element, but is held at 0.72 W/(m K).", "By the fitted force constants, the lowest optical mode at Γ is 154 cm⁻¹, moving the atoms mostly perpendicular to c, with 91% of its kinetic energy on Ru (51% on Ru1 and 39% on Ru2); and the lowest mode of the waves that double the cell, at M, is 93 cm⁻¹, moving the atoms mostly perpendicular to c, with 67% of its kinetic energy on Ru (36% on Ru2 and 31% on Ru1) and 25% on O (12% on O2). A mode can be low because its atoms are heavy, so these shares needn't show which atom is held most loosely.", "A separate calculation of its harmonic spectrum, by frozen waves, found no imaginary mode at its own wavevectors.", "The remaining notes are on the crystal's structure and ground state.", "The crystal lies 52 meV per atom above another structure of this formula, one from OQMD in space group P4_2/mnm.", "Its opposed Ru moments are equal, as in an antiferromagnet, and it counts as ferrimagnetic only because no symmetry relates their sites.", "The ground state leaves out spin–orbit coupling, which is strong on Ru, and can change or remove the moments, and with them the order and any gap."]}, "run_times": {"this_property": ["Drawing of randomly displaced supercells: 3 s on 4 vCPUs (AMD EPYC).", "r²SCAN single point, 56 runs (spin-polarised): from 47 s (81 atoms, 18 k-points) to 5.3 min (135 atoms, 32 k-points) on 16 vCPUs (AMD EPYC), summing to 2.1 h.", "phono3py and FourPhonon, phonon Boltzmann transport with three-phonon scattering and randomly sampled four-phonon processes, after a fit of force constants to given forces (27 atoms, 225 three-phonon q-points): 4.5 min on 16 vCPUs (Intel Xeon).", "Together these used 34 vCPU-hours."]}}